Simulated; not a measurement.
{"series": "Br atoms through openings in monolayer 1H-WS₂", "what_changes": "the opening", "about": "These values are gathered from the members' own records, and the series may have further members that aren't given here. A pair of members is compared in the methods that have both. The methods disagree on it if two put it in opposite orders, each by more than any stated margin, and it's otherwise too close to tell if one is within that margin. Signs are counted likewise. A percentage is null where the mean size is within the margin. Agreement between methods doesn't show that they're right.", "quantities": [{"quantity": "the barrier for one neutral atom to pass through, from where it lands on the upper face (0 where it falls into the opening; a low one can hide a deep trap, as it leaves out the energy to get away), in eV", "methods_and_checks": ["Plane-wave PAW DFT in VASP 6.6.1, on a neutral, free-standing sheet. r²SCAN+rVV10 (in TaS₂ and NbS₂, rev-vdW-DF2) relaxed the minima and paths, which the learned potential PET-MAD-S 1.6 proposed, and the other functionals are single points at its structures. Energies are static, with no zero-point terms. This kind missed its only measured barrier: r²SCAN+rVV10 gives 4.2 eV for H through flat graphene, four times the 1.0 eV that one lab infers for it (Sun et al., arXiv:1912.09220), perhaps of another process. H's binding to graphene is within 3% of a value inferred from its lifetime on graphite, and Si's bond in graphene's vacancy within 4% of its imaged length. Six of seven observed sites or moments are right. The exception is H on h-BN, which is seen on B in a thin film, and here rests unbonded. Nothing is checked for the chalcogenides, or for a barrier at a defect. The search can miss a lower path or minimum. Two random cases that were searched again, harder and from another seed, gave the same within 1 meV, which is too few to say how often. The cell's size is still untested for atoms. The other functionals are at the main one's lattice constant, so part of their spread is strain. In graphene and h-BN, RPBE gains about 0.8 eV for each Å by which the sheet's bonds lengthen in all, which can be most of a low barrier, and rev-vdW-DF2 a third of that. "], "members": [{"member": "no defect", "note": "In r²SCAN+rVV10 the top lies 9.2 eV over the free atom, so a landed atom leaves the sheet more easily than it passes, unless leaving has as high a barrier, which wasn't calculated.", "r²SCAN+rVV10": 9.84, "HSE06+D3(BJ)": 9.4, "rev-vdW-DF2": 9.37, "RPBE+D3(0)": 9.96}, {"member": "one S vacancy in the upper face", "note": "In r²SCAN+rVV10 the top lies 6.4 eV over the free atom, so a landed atom leaves the sheet more easily than it passes, unless leaving has as high a barrier, which wasn't calculated.", "r²SCAN+rVV10": 8.67, "HSE06+D3(BJ)": 8.7, "rev-vdW-DF2": 8.26, "RPBE+D3(0)": 8.5}, {"member": "two S vacancies, one in each face and as close as they can be", "note": "In r²SCAN+rVV10 the top lies 2.1 eV over the free atom, so a landed atom leaves the sheet more easily than it passes, unless leaving has as high a barrier, which wasn't calculated. The top of the path lies at 2.05 eV from the free guest in r²SCAN+rVV10's final single points on the coarser mesh, but at 1.72 on the quicker settings, so either the softer datasets matter that much, or one of those runs is in another state.", "r²SCAN+rVV10": 4.74, "HSE06+D3(BJ)": 4.39, "rev-vdW-DF2": 4.73, "RPBE+D3(0)": 4.87}], "agreement": {"margin": 0.1, "all methods": {"on_each_member's_sign": {"agree": 3, "disagree": 0}, "on_each_pair's_order": {"agree": 3, "disagree": 0}}, "HSE06+D3(BJ) against r²SCAN+rVV10": {"on_each_member's_sign": {"agree": 3, "disagree": 0}, "on_each_pair's_order": {"agree": 3, "disagree": 0}, "mean_difference": -0.253, "mean_absolute_difference_as_percent_of_the_mean_size": 3.5, "mean_absolute_difference_in_changes_between_members_as_percent_of_their_mean_size": 9.2}, "rev-vdW-DF2 against r²SCAN+rVV10": {"on_each_member's_sign": {"agree": 3, "disagree": 0}, "on_each_pair's_order": {"agree": 3, "disagree": 0}, "mean_difference": -0.297, "mean_absolute_difference_as_percent_of_the_mean_size": 3.8, "mean_absolute_difference_in_changes_between_members_as_percent_of_their_mean_size": 9.0}, "RPBE+D3(0) against r²SCAN+rVV10": {"on_each_member's_sign": {"agree": 3, "disagree": 0}, "on_each_pair's_order": {"agree": 3, "disagree": 0}, "mean_difference": 0.0267, "mean_absolute_difference_as_percent_of_the_mean_size": 1.8, "mean_absolute_difference_in_changes_between_members_as_percent_of_their_mean_size": 5.9}}}, {"quantity": "the atom's binding energy in the deepest minimum that was found at the opening with the sheet's atoms in their places, from the free atom (positive where it binds), in eV", "methods_and_checks": ["Plane-wave PAW DFT in VASP 6.6.1, on a neutral, free-standing sheet. r²SCAN+rVV10 (in TaS₂ and NbS₂, rev-vdW-DF2) relaxed the minima and paths, which the learned potential PET-MAD-S 1.6 proposed, and the other functionals are single points at its structures. Energies are static, with no zero-point terms. This kind missed its only measured barrier: r²SCAN+rVV10 gives 4.2 eV for H through flat graphene, four times the 1.0 eV that one lab infers for it (Sun et al., arXiv:1912.09220), perhaps of another process. H's binding to graphene is within 3% of a value inferred from its lifetime on graphite, and Si's bond in graphene's vacancy within 4% of its imaged length. Six of seven observed sites or moments are right. The exception is H on h-BN, which is seen on B in a thin film, and here rests unbonded. Nothing is checked for the chalcogenides, or for a barrier at a defect. The search can miss a lower path or minimum. Two random cases that were searched again, harder and from another seed, gave the same within 1 meV, which is too few to say how often. The cell's size is still untested for atoms. The other functionals are at the main one's lattice constant, so part of their spread is strain. In graphene and h-BN, RPBE gains about 0.8 eV for each Å by which the sheet's bonds lengthen in all, which can be most of a low barrier, and rev-vdW-DF2 a third of that. "], "members": [{"member": "no defect", "r²SCAN+rVV10": 0.68, "HSE06+D3(BJ)": 0.71, "rev-vdW-DF2": 0.81, "RPBE+D3(0)": 0.71}, {"member": "one S vacancy in the upper face", "r²SCAN+rVV10": 2.31, "HSE06+D3(BJ)": 2.72, "rev-vdW-DF2": 2.31, "RPBE+D3(0)": 1.97}, {"member": "two S vacancies, one in each face and as close as they can be", "note": "The top of the path lies at 2.05 eV from the free guest in r²SCAN+rVV10's final single points on the coarser mesh, but at 1.72 on the quicker settings, so either the softer datasets matter that much, or one of those runs is in another state.", "r²SCAN+rVV10": 2.65, "HSE06+D3(BJ)": 3.11, "rev-vdW-DF2": 2.62, "RPBE+D3(0)": 2.25}], "agreement": {"margin": 0.1, "all methods": {"on_each_member's_sign": {"agree": 3, "disagree": 0}, "on_each_pair's_order": {"agree": 3, "disagree": 0}}, "HSE06+D3(BJ) against r²SCAN+rVV10": {"on_each_member's_sign": {"agree": 3, "disagree": 0}, "on_each_pair's_order": {"agree": 3, "disagree": 0}, "mean_difference": 0.3, "mean_absolute_difference_as_percent_of_the_mean_size": 16.0, "mean_absolute_difference_in_changes_between_members_as_percent_of_their_mean_size": 21.8}, "rev-vdW-DF2 against r²SCAN+rVV10": {"on_each_member's_sign": {"agree": 3, "disagree": 0}, "on_each_pair's_order": {"agree": 3, "disagree": 0}, "mean_difference": 0.0333, "mean_absolute_difference_as_percent_of_the_mean_size": 2.8, "mean_absolute_difference_in_changes_between_members_as_percent_of_their_mean_size": 8.1}, "RPBE+D3(0) against r²SCAN+rVV10": {"on_each_member's_sign": {"agree": 3, "disagree": 0}, "on_each_pair's_order": {"agree": 3, "disagree": 0}, "mean_difference": -0.237, "mean_absolute_difference_as_percent_of_the_mean_size": 13.7, "mean_absolute_difference_in_changes_between_members_as_percent_of_their_mean_size": 21.8}}}]}